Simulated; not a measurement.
{"material": "amorphous B₀.₅Ti₀.₅O₁.₅N₀.₁₇ on 4H-SiC", "family": "amorphous insulators on GaN and silicon carbide", "design": {"channel": "4H-SiC", "host": "B", "guest": "Ti", "share": 0.5, "nitrogen": 0.1}, "what": "one periodic stack of amorphous B₀.₅Ti₀.₅O₁.₅N₀.₁₇ and 4H-SiC(0001), with two interfaces", "formula": "Ti20B20C120H24N8O70Si120", "method": "Quenched from the melt with the learned potential PET-MAD, and partly relaxed in r²SCAN with the channel's inner planes held. The barriers use this stack's line-up, HSE06 edges for the channel, and dielectric-dependent PBE0 edges for the vibrating glass. The channel is two mirrored halves, whose backs are capped with hydrogen and face each other across a gap.", "check_against_measurements": {"summary": "Barriers for holes were compared with 18 photoemission values from three groups, mostly of simple oxides on GaN. A change of insulator within one group's values was 0.63 eV off, against 1.03 eV for predicting no change, but among the metal oxides alone it was hardly better than predicting no change. Barriers for electrons failed the same check (1.6 eV off, no better than no change), and oxynitrides, the interface's own dipole and the other properties are unchecked.", "properties": {"barrier for holes": {"bar": "missed, with an error in a change of 0.63 eV, where 0.5 was allowed and predicting no change gives 1.03", "least_change_taken_as_resolved": "0.65 eV"}}, "failed": {"barrier for electrons": "an error in a change of 1.63 eV, against a bar of 0.50 and 1.60 for predicting no change"}}, "known_limit": "Against 12 measured cases on GaN and SiC, ten of this method's conduction edges were within about 0.8 eV, as often high as low. MgO's was about 3 eV too low, and that of an oxide of Al and Ti 1.5 eV too high. So a change in the barrier for electrons between insulators was no better than predicting none.", "caveats": ["By our own rule, a cell is partly crystallised if its cations' strongest Bragg peak is over half a perfect crystal's. Glassy ones have 0.15 to 0.4 of it, and some lie between.", "The hybrid's gaps of these glasses can miss those of real films by about 2 eV either way. Silica's is 9.9 eV against a measured 8.9 (Afanas'ev and Stesmans, 2000), and MgO's barriers on GaN are 2.3 eV for holes and 0.1 for electrons, against a measured 1.2 and 2.8 (Supardan and colleagues, 2019)."], "quench_ps": 13.8, "partly_crystallised": false, "strongest_bragg_peak_of_the_cations": 0.247, "barriers_ev": {"electrons": 0.341, "holes": 1.594}, "r2scan_gap_at_one_k_point_ev": 1.714, "largest_force_left_ev_angstrom": 0.13, "structure_from_learned_potential": {"lattice_angstrom": [[9.228, 5.328, 0.0], [-9.228, 5.328, 0.0], [0.0, 0.0, 43.897]], "sites_fractional": [["Si", 0.9975, 0.4989, 0.6242], ["Si", 0.1656, 0.8407, 0.6231], ["Si", 0.9985, 0.0064, 0.625], ["Si", 0.1627, 0.3353, 0.6235], ["Si", 0.332, 0.6707, 0.625], ["Si", 0.3271, 0.1709, 0.6244], ["Si", 0.498, 0.506, 0.6255], ["Si", 0.6683, 0.8333, 0.6242], ["Si", 0.4902, 0.0008, 0.6247], ["Si", 0.6656, 0.3413, 0.6237], ["Si", 0.8304, 0.664, 0.6231], ["Si", 0.8291, 0.1655, 0.6244], ["C", 0.1649, 0.6696, 0.611], ["C", 0.3304, 0.0058, 0.6088], ["C", 0.1632, 0.1698, 0.6091], ["C", 0.3304, 0.5034, 0.6107], ["C", 0.4993, 0.8363, 0.611], ["C", 0.496, 0.337, 0.6107], ["C", 0.6648, 0.6665, 0.6093], ["C", 0.8311, 0.0014, 0.6099], ["C", 0.6615, 0.1682, 0.6119], ["C", 0.8343, 0.5009, 0.6085], ["C", 0.9964, 0.8362, 0.6111], ["C", 0.9959, 0.3326, 0.6096], ["Si", 0.1664, 0.6669, 0.5673], ["Si", 0.3331, 0.0015, 0.5665], ["Si", 0.166, 0.167, 0.5667], ["Si", 0.333, 0.5006, 0.5672], ["Si", 0.4998, 0.8337, 0.5674], ["Si", 0.499, 0.3341, 0.5673], ["Si", 0.666, 0.6663, 0.5668], ["Si", 0.8332, 0.0003, 0.567], ["Si", 0.6656, 0.1667, 0.5675], ["Si", 0.8337, 0.5, 0.5664], ["Si", 0.9993, 0.8341, 0.5673], ["Si", 0.9991, 0.3328, 0.5668], ["C", 0.1667, 0.5, 0.5527], ["C", 0.3333, 0.8333, 0.5527], ["C", 0.1667, 1.0, 0.5527], ["C", 0.3333, 0.3333, 0.5527], ["C", 0.5, 0.6667, 0.5527], ["C", 0.5, 0.1667, 0.5527], ["C", 0.6667, 0.5, 0.5527], ["C", 0.8333, 0.8333, 0.5527], ["C", 0.6667, 1.0, 0.5527], ["C", 0.8333, 0.3333, 0.5527], ["C", 0.0, 0.6667, 0.5527], ["C", 0.0, 0.1667, 0.5527], ["Si", 0.1667, 0.5, 0.5096], ["Si", 0.3333, 0.8333, 0.5096], ["Si", 0.1667, 1.0, 0.5096], ["Si", 0.3333, 0.3333, 0.5096], ["Si", 0.5, 0.6667, 0.5096], ["Si", 0.5, 0.1667, 0.5096], ["Si", 0.6667, 0.5, 0.5096], ["Si", 0.8333, 0.8333, 0.5096], ["Si", 0.6667, 1.0, 0.5096], ["Si", 0.8333, 0.3333, 0.5096], ["Si", 0.0, 0.6667, 0.5096], ["Si", 0.0, 0.1667, 0.5096], ["C", 0.1667, 0.6667, 0.4952], ["C", 0.3333, 0.0, 0.4952], ["C", 0.1667, 0.1667, 0.4952], ["C", 0.3333, 0.5, 0.4952], ["C", 0.5, 0.8333, 0.4952], ["C", 0.5, 0.3333, 0.4952], ["C", 0.6667, 0.6667, 0.4952], ["C", 0.8333, 0.0, 0.4952], ["C", 0.6667, 0.1667, 0.4952], ["C", 0.8333, 0.5, 0.4952], ["C", 0.0, 0.8333, 0.4952], ["C", 0.0, 0.3333, 0.4952], ["Si", 0.1667, 0.6667, 0.4522], ["Si", 0.3333, 0.0, 0.4522], ["Si", 0.1667, 0.1667, 0.4522], ["Si", 0.3333, 0.5, 0.4522], ["Si", 0.5, 0.8333, 0.4522], ["Si", 0.5, 0.3333, 0.4522], ["Si", 0.6667, 0.6667, 0.4522], ["Si", 0.8333, 0.0, 0.4522], ["Si", 0.6667, 0.1667, 0.4522], ["Si", 0.8333, 0.5, 0.4522], ["Si", 0.0, 0.8333, 0.4522], ["Si", 0.0, 0.3333, 0.4522], ["C", 1.0, 0.5, 0.438], ["C", 0.1667, 0.8333, 0.438], ["C", 0.0, 0.0, 0.438], ["C", 0.1667, 0.3333, 0.438], ["C", 0.3333, 0.6667, 0.438], ["C", 0.3333, 0.1667, 0.438], ["C", 0.5, 0.5, 0.438], ["C", 0.6667, 0.8333, 0.438], ["C", 0.5, 1.0, 0.438], ["C", 0.6667, 0.3333, 0.438], ["C", 0.8333, 0.6667, 0.438], ["C", 0.8333, 0.1667, 0.438], ["Si", 1.0, 0.5, 0.3949], ["Si", 0.1667, 0.8333, 0.3949], ["Si", 0.0, 0.0, 0.3949], ["Si", 0.1667, 0.3333, 0.3949], ["Si", 0.3333, 0.6667, 0.3949], ["Si", 0.3333, 0.1667, 0.3949], ["Si", 0.5, 0.5, 0.3949], ["Si", 0.6667, 0.8333, 0.3949], ["Si", 0.5, 1.0, 0.3949], ["Si", 0.6667, 0.3333, 0.3949], ["Si", 0.8333, 0.6667, 0.3949], ["Si", 0.8333, 0.1667, 0.3949], ["C", 0.1667, 0.6667, 0.3805], ["C", 0.3333, 0.0, 0.3805], ["C", 0.1667, 0.1667, 0.3805], ["C", 0.3333, 0.5, 0.3805], ["C", 0.5, 0.8333, 0.3805], ["C", 0.5, 0.3333, 0.3805], ["C", 0.6667, 0.6667, 0.3805], ["C", 0.8333, 0.0, 0.3805], ["C", 0.6667, 0.1667, 0.3805], ["C", 0.8333, 0.5, 0.3805], ["C", 0.0, 0.8333, 0.3805], ["C", 0.0, 0.3333, 0.3805], ["H", 0.1667, 0.6667, 0.3561], ["H", 0.3333, 0.0, 0.3561], ["H", 0.1667, 0.1667, 0.3561], ["H", 0.3333, 0.5, 0.3561], ["H", 0.5, 0.8333, 0.3561], ["H", 0.5, 0.3333, 0.3561], ["H", 0.6667, 0.6667, 0.3561], ["H", 0.8333, 0.0, 0.3561], ["H", 0.6667, 0.1667, 0.3561], ["H", 0.8333, 0.5, 0.3561], ["H", 0.0, 0.8333, 0.3561], ["H", 0.0, 0.3333, 0.3561], ["Si", 0.0015, 0.5029, 0.9972], ["Si", 0.1722, 0.8418, 0.999], ["Si", 0.9971, 0.9985, 0.0006], ["Si", 0.167, 0.3325, 0.0001], ["Si", 0.336, 0.67, 0.0006], ["Si", 0.3323, 0.1633, 0.0003], ["Si", 0.4991, 0.4978, 0.0002], ["Si", 0.6669, 0.8336, 0.002], ["Si", 0.5034, 0.9988, 0.0023], ["Si", 0.666, 0.329, 0.9988], ["Si", 0.8316, 0.6674, 0.9989], ["Si", 0.8318, 0.1643, 0.0006], ["C", 0.1677, 0.6703, 0.0127], ["C", 0.3367, 0.0018, 0.0151], ["C", 0.1662, 0.1654, 0.0139], ["C", 0.3329, 0.5003, 0.0141], ["C", 0.5007, 0.8321, 0.0159], ["C", 0.4996, 0.3311, 0.0135], ["C", 0.665, 0.6645, 0.0143], ["C", 0.8338, 0.0004, 0.0156], ["C", 0.6683, 0.1675, 0.0152], ["C", 0.8324, 0.4994, 0.0123], ["C", 0.0009, 0.8327, 0.0136], ["C", 0.0004, 0.3346, 0.0127], ["Si", 0.1665, 0.6674, 0.0566], ["Si", 0.3337, 0.0003, 0.0578], ["Si", 0.1665, 0.1663, 0.0573], ["Si", 0.3333, 0.5002, 0.0574], ["Si", 0.5, 0.8329, 0.0582], ["Si", 0.5002, 0.3328, 0.0571], ["Si", 0.6664, 0.666, 0.0574], ["Si", 0.8335, 0.0003, 0.058], ["Si", 0.6671, 0.1673, 0.0578], ["Si", 0.8332, 0.4999, 0.0564], ["Si", 0.0001, 0.8329, 0.057], ["Si", 0.0, 0.3338, 0.0567], ["C", 0.1667, 0.5, 0.0716], ["C", 0.3333, 0.8333, 0.0716], ["C", 0.1667, 1.0, 0.0716], ["C", 0.3333, 0.3333, 0.0716], ["C", 0.5, 0.6667, 0.0716], ["C", 0.5, 0.1667, 0.0716], ["C", 0.6667, 0.5, 0.0716], ["C", 0.8333, 0.8333, 0.0716], ["C", 0.6667, 1.0, 0.0716], ["C", 0.8333, 0.3333, 0.0716], ["C", 0.0, 0.6667, 0.0716], ["C", 0.0, 0.1667, 0.0716], ["Si", 0.1667, 0.5, 0.1147], ["Si", 0.3333, 0.8333, 0.1147], ["Si", 0.1667, 1.0, 0.1147], ["Si", 0.3333, 0.3333, 0.1147], ["Si", 0.5, 0.6667, 0.1147], ["Si", 0.5, 0.1667, 0.1147], ["Si", 0.6667, 0.5, 0.1147], ["Si", 0.8333, 0.8333, 0.1147], ["Si", 0.6667, 1.0, 0.1147], ["Si", 0.8333, 0.3333, 0.1147], ["Si", 0.0, 0.6667, 0.1147], ["Si", 0.0, 0.1667, 0.1147], ["C", 0.1667, 0.6667, 0.1291], ["C", 0.3333, 0.0, 0.1291], ["C", 0.1667, 0.1667, 0.1291], ["C", 0.3333, 0.5, 0.1291], ["C", 0.5, 0.8333, 0.1291], ["C", 0.5, 0.3333, 0.1291], ["C", 0.6667, 0.6667, 0.1291], ["C", 0.8333, 0.0, 0.1291], ["C", 0.6667, 0.1667, 0.1291], ["C", 0.8333, 0.5, 0.1291], ["C", 0.0, 0.8333, 0.1291], ["C", 0.0, 0.3333, 0.1291], ["Si", 0.1667, 0.6667, 0.1721], ["Si", 0.3333, 0.0, 0.1721], ["Si", 0.1667, 0.1667, 0.1721], ["Si", 0.3333, 0.5, 0.1721], ["Si", 0.5, 0.8333, 0.1721], ["Si", 0.5, 0.3333, 0.1721], ["Si", 0.6667, 0.6667, 0.1721], ["Si", 0.8333, 0.0, 0.1721], ["Si", 0.6667, 0.1667, 0.1721], ["Si", 0.8333, 0.5, 0.1721], ["Si", 0.0, 0.8333, 0.1721], ["Si", 0.0, 0.3333, 0.1721], ["C", 1.0, 0.5, 0.1863], ["C", 0.1667, 0.8333, 0.1863], ["C", 0.0, 0.0, 0.1863], ["C", 0.1667, 0.3333, 0.1863], ["C", 0.3333, 0.6667, 0.1863], ["C", 0.3333, 0.1667, 0.1863], ["C", 0.5, 0.5, 0.1863], ["C", 0.6667, 0.8333, 0.1863], ["C", 0.5, 1.0, 0.1863], ["C", 0.6667, 0.3333, 0.1863], ["C", 0.8333, 0.6667, 0.1863], ["C", 0.8333, 0.1667, 0.1863], ["Si", 1.0, 0.5, 0.2294], ["Si", 0.1667, 0.8333, 0.2294], ["Si", 0.0, 0.0, 0.2294], ["Si", 0.1667, 0.3333, 0.2294], ["Si", 0.3333, 0.6667, 0.2294], ["Si", 0.3333, 0.1667, 0.2294], ["Si", 0.5, 0.5, 0.2294], ["Si", 0.6667, 0.8333, 0.2294], ["Si", 0.5, 1.0, 0.2294], ["Si", 0.6667, 0.3333, 0.2294], ["Si", 0.8333, 0.6667, 0.2294], ["Si", 0.8333, 0.1667, 0.2294], ["C", 0.1667, 0.6667, 0.2438], ["C", 0.3333, 0.0, 0.2438], ["C", 0.1667, 0.1667, 0.2438], ["C", 0.3333, 0.5, 0.2438], ["C", 0.5, 0.8333, 0.2438], ["C", 0.5, 0.3333, 0.2438], ["C", 0.6667, 0.6667, 0.2438], ["C", 0.8333, 0.0, 0.2438], ["C", 0.6667, 0.1667, 0.2438], ["C", 0.8333, 0.5, 0.2438], ["C", 0.0, 0.8333, 0.2438], ["C", 0.0, 0.3333, 0.2438], ["H", 0.1667, 0.6667, 0.2682], ["H", 0.3333, 0.0, 0.2682], ["H", 0.1667, 0.1667, 0.2682], ["H", 0.3333, 0.5, 0.2682], ["H", 0.5, 0.8333, 0.2682], ["H", 0.5, 0.3333, 0.2682], ["H", 0.6667, 0.6667, 0.2682], ["H", 0.8333, 0.0, 0.2682], ["H", 0.6667, 0.1667, 0.2682], ["H", 0.8333, 0.5, 0.2682], ["H", 0.0, 0.8333, 0.2682], ["H", 0.0, 0.3333, 0.2682], ["B", 0.2864, 0.0136, 0.9471], ["Ti", 0.6988, 0.5418, 0.7435], ["O", 0.6753, 0.8448, 0.9649], ["Ti", 0.8112, 0.9771, 0.6943], ["O", 0.7642, 0.9413, 0.9143], ["O", 0.1833, 0.3362, 0.8447], ["O", 0.3137, 0.1317, 0.7702], ["O", 0.6657, 0.6662, 0.9038], ["Ti", 0.9458, 0.3245, 0.6879], ["Ti", 0.9107, 0.1858, 0.7499], ["O", 0.1154, 0.0766, 0.825], ["O", 0.4663, 0.6524, 0.8032], ["O", 0.9535, 0.3884, 0.8296], ["N", 0.1547, 0.8351, 0.7936], ["O", 0.6313, 0.1601, 0.9178], ["O", 0.3446, 0.6274, 0.7137], ["B", 0.7237, 0.0364, 0.8433], ["O", 0.8299, 0.1598, 0.662], ["O", 0.2288, 0.6562, 0.783], ["O", 0.1078, 0.4813, 0.8826], ["B", 0.6513, 0.2192, 0.7738], ["O", 0.0255, 0.2107, 0.783], ["O", 0.6805, 0.5474, 0.8025], ["Ti", 0.3306, 0.382, 0.9374], ["Ti", 0.8381, 0.8454, 0.9403], ["O", 0.6471, 0.9586, 0.8677], ["O", 0.9794, 0.9874, 0.9632], ["O", 0.8107, 0.144, 0.9633], ["O", 0.8173, 0.461, 0.7513], ["N", 0.6187, 0.256, 0.8035], ["Ti", 0.2453, 0.191, 0.86], ["O", 0.595, 0.8697, 0.7051], ["Ti", 0.6122, 0.7952, 0.8881], ["O", 0.3029, 0.1755, 0.6615], ["Ti", 0.2657, 0.4737, 0.8765], ["B", 0.8622, 0.3931, 0.7323], ["O", 0.6576, 0.3104, 0.9618], ["N", 0.7745, 0.9994, 0.7389], ["O", 0.0483, 0.9558, 0.743], ["O", 0.4792, 0.3605, 0.7505], ["O", 0.316, 0.4523, 0.7592], ["B", 0.4428, 0.2168, 0.7581], ["O", 0.6765, 0.4043, 0.9125], ["O", 0.3383, 0.0201, 0.919], ["O", 0.604, 0.2049, 0.8566], ["O", 0.181, 0.3282, 0.9624], ["Ti", 0.1328, 0.9788, 0.7819], ["O", 0.9666, 0.5839, 0.9051], ["B", 0.735, 0.5063, 0.6745], ["O", 0.9958, 0.3958, 0.7324], ["Ti", 0.6621, 0.0149, 0.9402], ["O", 0.5481, 0.1816, 0.7517], ["O", 0.1547, 0.3322, 0.6615], ["O", 0.1866, 0.8616, 0.6601], ["O", 0.199, 0.8834, 0.9621], ["Ti", 0.7857, 0.5873, 0.8964], ["O", 0.4419, 0.3533, 0.844], ["O", 0.3637, 0.8674, 0.8692], ["B", 0.3528, 0.371, 0.7426], ["Ti", 0.1678, 0.1946, 0.6849], ["Ti", 0.004, 0.5366, 0.8557], ["O", 0.489, 0.807, 0.9191], ["O", 0.344, 0.5533, 0.9199], ["Ti", 0.3763, 0.6471, 0.7657], ["O", 0.6733, 0.3737, 0.6601], ["O", 0.2994, 0.8192, 0.7002], ["O", 0.0059, 0.0306, 0.6621], ["N", 0.0048, 0.5117, 0.959], ["N", 0.1723, 0.6822, 0.8366], ["O", 0.2765, 0.2906, 0.7179], ["O", 0.4503, 0.9836, 0.6616], ["O", 0.2972, 0.3249, 0.8964], ["O", 0.8696, 0.097, 0.8412], ["O", 0.0978, 0.061, 0.8869], ["B", 0.6198, 0.1671, 0.8272], ["O", 0.8212, 0.6842, 0.9619], ["B", 0.3941, 0.6853, 0.935], ["O", 0.9952, 0.4779, 0.6614], ["O", 0.7871, 0.3102, 0.7067], ["B", 0.3082, 0.7406, 0.8541], ["B", 0.9895, 0.9459, 0.8292], ["O", 0.8396, 0.7236, 0.7508], ["Ti", 0.6146, 0.3921, 0.8313], ["N", 0.8013, 0.5527, 0.8549], ["B", 0.4929, 0.6735, 0.8325], ["B", 0.3147, 0.8967, 0.674], ["Ti", 0.7901, 0.706, 0.8269], ["B", 0.6219, 0.9016, 0.7363], ["O", 0.3481, 0.6822, 0.9635], ["N", 0.9329, 0.8584, 0.8555], ["O", 0.683, 0.827, 0.6609], ["Ti", 0.5274, 0.666, 0.6928], ["O", 0.985, 0.1743, 0.7071], ["O", 0.3317, 0.0862, 0.8612], ["O", 0.9136, 0.8774, 0.8028], ["O", 0.9455, 0.8212, 0.9087], ["O", 0.7736, 0.212, 0.7691], ["Ti", 0.0129, 0.255, 0.8218], ["B", 0.6562, 0.2909, 0.9309], ["B", 0.9204, 0.8452, 0.7337], ["O", 0.5724, 0.6193, 0.7271], ["O", 0.3226, 0.1475, 0.9619], ["B", 0.1844, 0.7277, 0.803], ["O", 0.5145, 0.9902, 0.9655], ["N", 0.3947, 0.664, 0.8577], ["Ti", 0.447, 0.0503, 0.8837], ["O", 0.5165, 0.8376, 0.7572], ["O", 0.4845, 0.4781, 0.9626], ["O", 0.5012, 0.5277, 0.6625], ["O", 0.6317, 0.7183, 0.8445], ["O", 0.3409, 0.6777, 0.6628], ["B", 0.3184, 0.7064, 0.6933], ["O", 0.8654, 0.8513, 0.7056], ["B", 0.9975, 0.9183, 0.884], ["O", 0.6465, 0.0567, 0.8209], ["O", 0.8206, 0.6368, 0.6599], ["O", 0.7129, 0.5106, 0.7043], ["B", 0.9908, 0.55, 0.9322]]}, "structure_after_r2scan": {"lattice_angstrom": [[9.228, 5.328, 0.0], [-9.228, 5.328, 0.0], [0.0, 0.0, 43.897]], "sites_fractional": [["Si", 0.9981, 0.4972, 0.6243], ["Si", 0.1666, 0.8387, 0.6235], ["Si", 0.9994, 0.0048, 0.625], ["Si", 0.1643, 0.3345, 0.6235], ["Si", 0.3333, 0.6695, 0.6252], ["Si", 0.3285, 0.1693, 0.6241], ["Si", 0.4994, 0.5049, 0.6253], ["Si", 0.6699, 0.8326, 0.6243], ["Si", 0.4916, 0.9998, 0.6246], ["Si", 0.6662, 0.3396, 0.6236], ["Si", 0.8309, 0.6626, 0.6232], ["Si", 0.83, 0.1642, 0.6245], ["C", 0.1656, 0.6682, 0.6112], ["C", 0.331, 0.0041, 0.6089], ["C", 0.1642, 0.1687, 0.6091], ["C", 0.3316, 0.5026, 0.6107], ["C", 0.5006, 0.8354, 0.6112], ["C", 0.4971, 0.3358, 0.6106], ["C", 0.666, 0.6661, 0.6093], ["C", 0.8322, 0.0006, 0.6099], ["C", 0.6626, 0.1673, 0.6119], ["C", 0.8351, 0.4998, 0.6086], ["C", 0.9975, 0.8349, 0.6113], ["C", 0.997, 0.3314, 0.6097], ["Si", 0.1665, 0.6666, 0.5674], ["Si", 0.3331, 0.0012, 0.5666], ["Si", 0.166, 0.1668, 0.5667], ["Si", 0.3332, 0.5005, 0.5673], ["Si", 0.5001, 0.8335, 0.5675], ["Si", 0.4992, 0.3339, 0.5673], ["Si", 0.6663, 0.6662, 0.5669], ["Si", 0.8334, 0.0001, 0.567], ["Si", 0.6657, 0.1665, 0.5676], ["Si", 0.8339, 0.4998, 0.5665], ["Si", 0.9994, 0.8338, 0.5674], ["Si", 0.9993, 0.3326, 0.5669], ["C", 0.1667, 0.5, 0.5527], ["C", 0.3333, 0.8333, 0.5527], ["C", 0.1667, 1.0, 0.5527], ["C", 0.3333, 0.3333, 0.5527], ["C", 0.5, 0.6667, 0.5527], ["C", 0.5, 0.1667, 0.5527], ["C", 0.6667, 0.5, 0.5527], ["C", 0.8333, 0.8333, 0.5527], ["C", 0.6667, 1.0, 0.5527], ["C", 0.8333, 0.3333, 0.5527], ["C", 0.0, 0.6667, 0.5527], ["C", 0.0, 0.1667, 0.5527], ["Si", 0.1667, 0.5, 0.5096], ["Si", 0.3333, 0.8333, 0.5096], ["Si", 0.1667, 1.0, 0.5096], ["Si", 0.3333, 0.3333, 0.5096], ["Si", 0.5, 0.6667, 0.5096], ["Si", 0.5, 0.1667, 0.5096], ["Si", 0.6667, 0.5, 0.5096], ["Si", 0.8333, 0.8333, 0.5096], ["Si", 0.6667, 1.0, 0.5096], ["Si", 0.8333, 0.3333, 0.5096], ["Si", 0.0, 0.6667, 0.5096], ["Si", 0.0, 0.1667, 0.5096], ["C", 0.1667, 0.6667, 0.4952], ["C", 0.3333, 0.0, 0.4952], ["C", 0.1667, 0.1667, 0.4952], ["C", 0.3333, 0.5, 0.4952], ["C", 0.5, 0.8333, 0.4952], ["C", 0.5, 0.3333, 0.4952], ["C", 0.6667, 0.6667, 0.4952], ["C", 0.8333, 0.0, 0.4952], ["C", 0.6667, 0.1667, 0.4952], ["C", 0.8333, 0.5, 0.4952], ["C", 0.0, 0.8333, 0.4952], ["C", 0.0, 0.3333, 0.4952], ["Si", 0.1667, 0.6667, 0.4522], ["Si", 0.3333, 0.0, 0.4522], ["Si", 0.1667, 0.1667, 0.4522], ["Si", 0.3333, 0.5, 0.4522], ["Si", 0.5, 0.8333, 0.4522], ["Si", 0.5, 0.3333, 0.4522], ["Si", 0.6667, 0.6667, 0.4522], ["Si", 0.8333, 0.0, 0.4522], ["Si", 0.6667, 0.1667, 0.4522], ["Si", 0.8333, 0.5, 0.4522], ["Si", 0.0, 0.8333, 0.4522], ["Si", 0.0, 0.3333, 0.4522], ["C", 1.0, 0.5, 0.438], ["C", 0.1667, 0.8333, 0.438], ["C", 0.0, 0.0, 0.438], ["C", 0.1667, 0.3333, 0.438], ["C", 0.3333, 0.6667, 0.438], ["C", 0.3333, 0.1667, 0.438], ["C", 0.5, 0.5, 0.438], ["C", 0.6667, 0.8333, 0.438], ["C", 0.5, 1.0, 0.438], ["C", 0.6667, 0.3333, 0.438], ["C", 0.8333, 0.6667, 0.438], ["C", 0.8333, 0.1667, 0.438], ["Si", 1.0, 0.5, 0.3949], ["Si", 0.1667, 0.8333, 0.3949], ["Si", 0.0, 0.0, 0.3949], ["Si", 0.1667, 0.3333, 0.3949], ["Si", 0.3333, 0.6667, 0.3949], ["Si", 0.3333, 0.1667, 0.3949], ["Si", 0.5, 0.5, 0.3949], ["Si", 0.6667, 0.8333, 0.3949], ["Si", 0.5, 1.0, 0.3949], ["Si", 0.6667, 0.3333, 0.3949], ["Si", 0.8333, 0.6667, 0.3949], ["Si", 0.8333, 0.1667, 0.3949], ["C", 0.1667, 0.6667, 0.3805], ["C", 0.3333, 0.0, 0.3805], ["C", 0.1667, 0.1667, 0.3805], ["C", 0.3333, 0.5, 0.3805], ["C", 0.5, 0.8333, 0.3805], ["C", 0.5, 0.3333, 0.3805], ["C", 0.6667, 0.6667, 0.3805], ["C", 0.8333, 0.0, 0.3805], ["C", 0.6667, 0.1667, 0.3805], ["C", 0.8333, 0.5, 0.3805], ["C", 0.0, 0.8333, 0.3805], ["C", 0.0, 0.3333, 0.3805], ["H", 0.1667, 0.6667, 0.3561], ["H", 0.3333, 0.0, 0.3561], ["H", 0.1667, 0.1667, 0.3561], ["H", 0.3333, 0.5, 0.3561], ["H", 0.5, 0.8333, 0.3561], ["H", 0.5, 0.3333, 0.3561], ["H", 0.6667, 0.6667, 0.3561], ["H", 0.8333, 0.0, 0.3561], ["H", 0.6667, 0.1667, 0.3561], ["H", 0.8333, 0.5, 0.3561], ["H", 0.0, 0.8333, 0.3561], ["H", 0.0, 0.3333, 0.3561], ["Si", 0.0025, 0.5013, 0.9973], ["Si", 0.1734, 0.841, 0.9989], ["Si", 0.9981, 0.9971, 0.0007], ["Si", 0.1678, 0.3311, 0.0003], ["Si", 0.3371, 0.6678, 0.0002], ["Si", 0.3333, 0.1627, 0.0004], ["Si", 0.4999, 0.4958, 0.0005], ["Si", 0.668, 0.8318, 0.0022], ["Si", 0.5043, 0.9967, 0.0018], ["Si", 0.6669, 0.327, 0.9987], ["Si", 0.8328, 0.6658, 0.9991], ["Si", 0.8323, 0.1624, 0.0006], ["C", 0.1693, 0.6694, 0.0124], ["C", 0.338, 0.001, 0.0149], ["C", 0.167, 0.1642, 0.0141], ["C", 0.3338, 0.4988, 0.0141], ["C", 0.5011, 0.8301, 0.0158], ["C", 0.501, 0.3296, 0.0136], ["C", 0.666, 0.6629, 0.0144], ["C", 0.8348, 0.9991, 0.0157], ["C", 0.6688, 0.1657, 0.0151], ["C", 0.8332, 0.4978, 0.0123], ["C", 0.0022, 0.8317, 0.0137], ["C", 0.001, 0.3329, 0.0127], ["Si", 0.1668, 0.6675, 0.0564], ["Si", 0.3341, 0.0002, 0.0576], ["Si", 0.1665, 0.166, 0.0573], ["Si", 0.3334, 0.5, 0.0573], ["Si", 0.5, 0.8325, 0.058], ["Si", 0.5003, 0.3323, 0.0571], ["Si", 0.6663, 0.6656, 0.0574], ["Si", 0.8336, 0.0, 0.0579], ["Si", 0.6671, 0.1668, 0.0576], ["Si", 0.8332, 0.4995, 0.0563], ["Si", 0.0004, 0.8326, 0.057], ["Si", 1.0, 0.3333, 0.0567], ["C", 0.1667, 0.5, 0.0716], ["C", 0.3333, 0.8333, 0.0716], ["C", 0.1667, 1.0, 0.0716], ["C", 0.3333, 0.3333, 0.0716], ["C", 0.5, 0.6667, 0.0716], ["C", 0.5, 0.1667, 0.0716], ["C", 0.6667, 0.5, 0.0716], ["C", 0.8333, 0.8333, 0.0716], ["C", 0.6667, 1.0, 0.0716], ["C", 0.8333, 0.3333, 0.0716], ["C", 0.0, 0.6667, 0.0716], ["C", 0.0, 0.1667, 0.0716], ["Si", 0.1667, 0.5, 0.1147], ["Si", 0.3333, 0.8333, 0.1147], ["Si", 0.1667, 1.0, 0.1147], ["Si", 0.3333, 0.3333, 0.1147], ["Si", 0.5, 0.6667, 0.1147], ["Si", 0.5, 0.1667, 0.1147], ["Si", 0.6667, 0.5, 0.1147], ["Si", 0.8333, 0.8333, 0.1147], ["Si", 0.6667, 1.0, 0.1147], ["Si", 0.8333, 0.3333, 0.1147], ["Si", 0.0, 0.6667, 0.1147], ["Si", 0.0, 0.1667, 0.1147], ["C", 0.1667, 0.6667, 0.1291], ["C", 0.3333, 0.0, 0.1291], ["C", 0.1667, 0.1667, 0.1291], ["C", 0.3333, 0.5, 0.1291], ["C", 0.5, 0.8333, 0.1291], ["C", 0.5, 0.3333, 0.1291], ["C", 0.6667, 0.6667, 0.1291], ["C", 0.8333, 0.0, 0.1291], ["C", 0.6667, 0.1667, 0.1291], ["C", 0.8333, 0.5, 0.1291], ["C", 0.0, 0.8333, 0.1291], ["C", 0.0, 0.3333, 0.1291], ["Si", 0.1667, 0.6667, 0.1721], ["Si", 0.3333, 0.0, 0.1721], ["Si", 0.1667, 0.1667, 0.1721], ["Si", 0.3333, 0.5, 0.1721], ["Si", 0.5, 0.8333, 0.1721], ["Si", 0.5, 0.3333, 0.1721], ["Si", 0.6667, 0.6667, 0.1721], ["Si", 0.8333, 0.0, 0.1721], ["Si", 0.6667, 0.1667, 0.1721], ["Si", 0.8333, 0.5, 0.1721], ["Si", 0.0, 0.8333, 0.1721], ["Si", 0.0, 0.3333, 0.1721], ["C", 1.0, 0.5, 0.1863], ["C", 0.1667, 0.8333, 0.1863], ["C", 0.0, 0.0, 0.1863], ["C", 0.1667, 0.3333, 0.1863], ["C", 0.3333, 0.6667, 0.1863], ["C", 0.3333, 0.1667, 0.1863], ["C", 0.5, 0.5, 0.1863], ["C", 0.6667, 0.8333, 0.1863], ["C", 0.5, 1.0, 0.1863], ["C", 0.6667, 0.3333, 0.1863], ["C", 0.8333, 0.6667, 0.1863], ["C", 0.8333, 0.1667, 0.1863], ["Si", 1.0, 0.5, 0.2294], ["Si", 0.1667, 0.8333, 0.2294], ["Si", 0.0, 0.0, 0.2294], ["Si", 0.1667, 0.3333, 0.2294], ["Si", 0.3333, 0.6667, 0.2294], ["Si", 0.3333, 0.1667, 0.2294], ["Si", 0.5, 0.5, 0.2294], ["Si", 0.6667, 0.8333, 0.2294], ["Si", 0.5, 1.0, 0.2294], ["Si", 0.6667, 0.3333, 0.2294], ["Si", 0.8333, 0.6667, 0.2294], ["Si", 0.8333, 0.1667, 0.2294], ["C", 0.1667, 0.6667, 0.2438], ["C", 0.3333, 0.0, 0.2438], ["C", 0.1667, 0.1667, 0.2438], ["C", 0.3333, 0.5, 0.2438], ["C", 0.5, 0.8333, 0.2438], ["C", 0.5, 0.3333, 0.2438], ["C", 0.6667, 0.6667, 0.2438], ["C", 0.8333, 0.0, 0.2438], ["C", 0.6667, 0.1667, 0.2438], ["C", 0.8333, 0.5, 0.2438], ["C", 0.0, 0.8333, 0.2438], ["C", 0.0, 0.3333, 0.2438], ["H", 0.1667, 0.6667, 0.2682], ["H", 0.3333, 0.0, 0.2682], ["H", 0.1667, 0.1667, 0.2682], ["H", 0.3333, 0.5, 0.2682], ["H", 0.5, 0.8333, 0.2682], ["H", 0.5, 0.3333, 0.2682], ["H", 0.6667, 0.6667, 0.2682], ["H", 0.8333, 0.0, 0.2682], ["H", 0.6667, 0.1667, 0.2682], ["H", 0.8333, 0.5, 0.2682], ["H", 0.0, 0.8333, 0.2682], ["H", 0.0, 0.3333, 0.2682], ["B", 0.2889, 0.0146, 0.9469], ["Ti", 0.6986, 0.5324, 0.7435], ["O", 0.679, 0.8413, 0.9651], ["Ti", 0.8179, 0.972, 0.6942], ["O", 0.7685, 0.935, 0.9145], ["O", 0.2025, 0.3304, 0.8444], ["O", 0.3226, 0.1172, 0.7718], ["O", 0.6773, 0.6572, 0.9042], ["Ti", 0.9498, 0.3217, 0.6878], ["Ti", 0.9235, 0.1866, 0.7497], ["O", 0.1258, 0.0698, 0.8254], ["O", 0.4728, 0.6365, 0.8038], ["O", 0.9776, 0.3925, 0.8278], ["N", 0.15, 0.8187, 0.7963], ["O", 0.6377, 0.1532, 0.9183], ["O", 0.3487, 0.6251, 0.714], ["B", 0.745, 0.0278, 0.8413], ["O", 0.8329, 0.1572, 0.6622], ["O", 0.2426, 0.6564, 0.7839], ["O", 0.1178, 0.4687, 0.8828], ["B", 0.6659, 0.2181, 0.7753], ["O", 0.0426, 0.2071, 0.7821], ["O", 0.69, 0.5355, 0.8035], ["Ti", 0.3319, 0.3672, 0.9387], ["Ti", 0.8438, 0.8426, 0.9406], ["O", 0.6737, 0.9328, 0.8636], ["O", 0.9825, 0.9861, 0.9634], ["O", 0.8124, 0.1393, 0.9634], ["O", 0.8198, 0.4559, 0.7515], ["N", 0.634, 0.2517, 0.8054], ["Ti", 0.2553, 0.1805, 0.8602], ["O", 0.603, 0.8623, 0.7063], ["Ti", 0.6199, 0.7794, 0.8876], ["O", 0.3052, 0.1725, 0.6612], ["Ti", 0.2778, 0.4637, 0.8773], ["B", 0.8653, 0.3885, 0.7323], ["O", 0.6575, 0.3046, 0.9618], ["N", 0.7833, 0.0013, 0.7386], ["O", 0.0518, 0.9393, 0.7448], ["O", 0.4812, 0.3491, 0.7516], ["O", 0.3205, 0.4444, 0.7592], ["B", 0.4509, 0.2075, 0.7596], ["O", 0.6979, 0.4012, 0.9123], ["O", 0.3429, 0.0223, 0.9189], ["O", 0.6137, 0.1904, 0.8582], ["O", 0.1816, 0.3245, 0.9626], ["Ti", 0.1401, 0.9683, 0.7829], ["O", 0.988, 0.5872, 0.9047], ["B", 0.7379, 0.5031, 0.6743], ["O", 0.0007, 0.3947, 0.7319], ["Ti", 0.6652, 0.0058, 0.9406], ["O", 0.5603, 0.1782, 0.7537], ["O", 0.1583, 0.331, 0.6616], ["O", 0.1892, 0.8582, 0.6605], ["O", 0.2011, 0.885, 0.962], ["Ti", 0.8035, 0.5852, 0.8964], ["O", 0.4571, 0.3441, 0.8473], ["O", 0.3927, 0.8649, 0.8704], ["B", 0.3563, 0.3608, 0.743], ["Ti", 0.1721, 0.1923, 0.6846], ["Ti", 0.0227, 0.5321, 0.856], ["O", 0.4968, 0.7952, 0.9194], ["O", 0.3501, 0.542, 0.9203], ["Ti", 0.3862, 0.6396, 0.7666], ["O", 0.6747, 0.3706, 0.6601], ["O", 0.3067, 0.8192, 0.7005], ["O", 0.0069, 0.0285, 0.6622], ["N", 0.0073, 0.5064, 0.9592], ["N", 0.1929, 0.6817, 0.8385], ["O", 0.2805, 0.2794, 0.7184], ["O", 0.4533, 0.9827, 0.6616], ["O", 0.3057, 0.315, 0.8974], ["O", 0.8918, 0.0995, 0.8396], ["O", 0.1088, 0.0534, 0.8873], ["B", 0.6331, 0.1593, 0.8285], ["O", 0.8243, 0.6816, 0.9622], ["B", 0.3995, 0.6748, 0.935], ["O", 0.9954, 0.4745, 0.6615], ["O", 0.7899, 0.3036, 0.7071], ["B", 0.3298, 0.737, 0.8553], ["B", 0.9958, 0.9425, 0.83], ["O", 0.8329, 0.7162, 0.7522], ["Ti", 0.629, 0.3877, 0.8327], ["N", 0.8194, 0.5463, 0.8551], ["B", 0.5037, 0.6553, 0.833], ["B", 0.3185, 0.895, 0.6741], ["Ti", 0.8062, 0.6987, 0.8262], ["B", 0.6321, 0.8971, 0.7373], ["O", 0.3487, 0.6744, 0.9631], ["N", 0.9416, 0.8525, 0.8559], ["O", 0.6871, 0.826, 0.6611], ["Ti", 0.5297, 0.6604, 0.693], ["O", 0.9925, 0.1734, 0.7071], ["O", 0.336, 0.0686, 0.8592], ["O", 0.9199, 0.8748, 0.8034], ["O", 0.9541, 0.8163, 0.9093], ["O", 0.7903, 0.2148, 0.77], ["Ti", 0.034, 0.2576, 0.8205], ["B", 0.6662, 0.2857, 0.931], ["B", 0.9205, 0.8352, 0.735], ["O", 0.5701, 0.6056, 0.7271], ["O", 0.3235, 0.1494, 0.9617], ["B", 0.1952, 0.7215, 0.8047], ["O", 0.5148, 0.984, 0.9652], ["N", 0.41, 0.6545, 0.8586], ["Ti", 0.4533, 0.0468, 0.8839], ["O", 0.5303, 0.8283, 0.7587], ["O", 0.4861, 0.4732, 0.963], ["O", 0.5032, 0.5248, 0.6624], ["O", 0.6391, 0.6895, 0.8449], ["O", 0.3434, 0.675, 0.6631], ["B", 0.3229, 0.7048, 0.6937], ["O", 0.8724, 0.8469, 0.7065], ["B", 0.0065, 0.9109, 0.8844], ["O", 0.6627, 0.0523, 0.8211], ["O", 0.8203, 0.6341, 0.6599], ["O", 0.7201, 0.5075, 0.7044], ["B", 0.0039, 0.5493, 0.9322]]}, "definitions": "The barrier for holes is the channel's valence edge less the insulator's, and that for electrons is the insulator's conduction edge less the channel's. By our own rule, the glass's valence edge passes over one filled level for every 20 anions, which in oxides usually puts it 0.2 to 0.7 eV under the highest, and with nitrogen can put it further. Its conduction edge passes over up to as many empty levels that are spread over fewer than ten atoms.", "run_times": ["r²SCAN and HSE06 on the channel's crystal (8 atoms): 8 s on 16 vCPUs (Intel Xeon).", "melt, quench and vibrations of the glass with PET-MAD, 6 runs (117 atoms): 2,244 to 2,780 s each on 4 vCPUs (AMD EPYC).", "r²SCAN relaxation of the glass in the DFT code, 6 runs (117 atoms): 202 to 978 s each on 16 vCPUs (AMD EPYC, Intel Xeon).", "levels of the glass in the DFT code, once with HSE06 and twice with dielectric-dependent PBE0, 6 runs (117 atoms): 269 to 354 s each on 16 vCPUs (AMD EPYC).", "melt and quench of the insulator on the channel with PET-MAD, 10 runs (286 atoms): 1,189 to 1,949 s each on 16 vCPUs (AMD EPYC).", "r²SCAN relaxation of the stack in the DFT code, 10 runs (382 atoms): 259 to 404 s each on 16 vCPUs (AMD EPYC, Intel Xeon)."]}